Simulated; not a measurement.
{"formula": "Ba2MnPd3As4", "space_group": "P-4m2", "property": "plasma frequency and Fermi velocity", "method": {"name": "r²SCAN", "program": "The DFT code and BoltzTraP2 26.3.1", "known_error": "In our tests on 28 metals, its plasma frequencies missed the measured ones by 13% in the median and were mostly too high, most of all in the magnets Fe and FeSn, at 1.7 and 2.6 times the measured."}, "notes": ["BoltzTraP2 interpolated the bands from 840 irreducible k-points. The sums over the Fermi surface are at 300 K, without spin–orbit coupling. The plasma frequency is Drude's, unscreened. All electrons are taken to have one mean free path λ, which isn't calculated. Correlations that make electrons heavier are left out.", "These are the figures of the magnetic order that is given, and can change much with that order.", "The remaining notes are on the crystal's structure and ground state.", "r²SCAN can give a metal moments that are too large, or that the real one lacks, and can choose the wrong order."], "structure": {"cell": {"a": 4.519, "c": 10.475}, "sites": [["Ba", "2g", 0, 0.5, 0.2561], ["Mn", "1a", 0, 0, 0], ["Pd", "1b", 0.5, 0.5, 0], ["Pd", "2g", 0, 0.5, 0.6125], ["As", "1c", 0.5, 0.5, 0.5], ["As", "1d", 0, 0, 0.5], ["As", "2g", 0, 0.5, 0.8706]], "relaxed_in": "r²SCAN", "starting_structure": "a calculated one from the Alexandria database"}, "values": {"plasma_frequency_eV": 2.93, "rms_fermi_velocity_1e5_m_per_s": 4.05, "resistivity_times_mean_free_path_1e-16_ohm_m2": 26.7, "lowest_plasma_frequency_eV": 1.17, "highest_plasma_frequency_eV": 3.49, "resistivity_times_mean_free_path_along_best_axis_1e-16_ohm_m2": 19.0, "resistivity_times_mean_free_path_along_worst_axis_1e-16_ohm_m2": 144}, "ground_state": {"method": "r²SCAN", "program": "dft", "energy_above_hull_meV_per_atom": 33, "magnetic_order": "antiferromagnetic"}, "notes_on_the_results": {"notes": ["The plasma frequency is 3.49 eV in the ab plane and 1.17 along c, with a root mean square of 2.93. On their own k-mesh, these sums have 0.43 states per eV and atom at the Fermi level.", "The resistivity times λ is 19.0 × 10⁻¹⁶ Ω m² in the ab plane and 144 along c, with a harmonic mean of 26.7."]}, "run_times": {"this_property": ["r²SCAN single point with band energies, 11 runs (20 atoms, 256 k-points, spin-polarised): from 57 s (bands at 33 k-points) to 5.3 min (bands at 280 k-points) on 16 vCPUs (AMD EPYC), summing to 39 min.", "BoltzTraP2, band interpolation and Boltzmann transport, 5 runs (20 atoms): from 4 s (22 bands, 144 irreducible k-points) to 10 s (22 bands, 840 irreducible k-points) on 4 vCPUs (AMD EPYC), summing to 36 s.", "Together these used 10 vCPU-hours."]}}